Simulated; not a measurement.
{"formula": "ZrCoNi2", "space_group": "P4/mmm", "property": "electric field gradients and quadrupole couplings", "method": {"name": "r²SCAN", "program": "our DFT code", "known_error": "In our tests on 74 crystals, none a known magnet or with a U, 83 quadrupole couplings lay typically 10% from the measured ones, but small ones can be far off, and in four salts with nearly degenerate d orbitals Fe's Mössbauer splittings were mostly 1.6 to 3 times too large."}, "notes": ["The gradients are for atoms at rest. Vzz is the tensor's principal value of largest size. A coupling is the size of eQVzz/h, for the isotope's tabulated quadrupole moment Q (Stone, IAEA, INDC(NDS)-0833, 2021).", "The gradient at Ni is less sure than the known error says. In our repeats of gradients over 0.3 × 10²¹ V/m² that passed our other checks, our DFT code's and VASP's sizes differed by over a quarter at 17 of 48 sites of Ni and 12 of 44 of Ir, against 4% of all others.", "The gradients are those of the magnetic state, whose order, uneven filling of the orbitals or slight distortion can give a site a gradient or an asymmetry that the structure's symmetry forbids. Where it makes a site's atoms differ, the largest is given. An NQR line leaves out the hyperfine field of that order, which would split it.", "The remaining notes are on the crystal's structure and ground state.", "r²SCAN puts the magnetic metals Cr, Fe and Co too low in energy beside many of their compounds, so one that has been made can seem unstable, most of all where that element is among its competing phases.", "r²SCAN can give a metal moments that are too large, or that the real one lacks, and can choose the wrong order."], "caution": "Some of these results are doubtful; see the notes after them.", "values": {"sites": {"Zr": {"Vzz_1e21_V_per_m2": -0.6, "asymmetry": 0.0, "isotope": "91Zr", "quadrupole_coupling_size_MHz": 2.57, "highest_NQR_line_MHz": 0.77}, "Co": {"Vzz_1e21_V_per_m2": -0.97, "asymmetry": 0.0, "Vzz_axis": "along c", "isotope": "59Co", "quadrupole_coupling_size_MHz": 9.89, "highest_NQR_line_MHz": 2.12}, "Ni": {"Vzz_1e21_V_per_m2": -1.67, "asymmetry": 0.68, "isotope": "61Ni", "quadrupole_coupling_size_MHz": 6.54, "highest_NQR_line_MHz": 3.51}}}, "structure": {"cell": {"a": 3.677, "c": 3.787}, "sites": [["Zr", "1a", 0, 0, 0], ["Co", "1c", 0.5, 0.5, 0], ["Ni", "2e", 0, 0.5, 0.5]], "relaxed_in": "r²SCAN", "starting_structure": "a calculated one from the Alexandria database"}, "ground_state": {"method": "r²SCAN", "program": "our DFT code", "energy_above_hull_meV_per_atom": 103, "magnetic_order": "ferromagnetic"}, "notes_on_the_results": {"notes": ["By Löwdin's projections, Co's d orbitals hold 7.93 electrons, and dxy + dx²−y² − (dxz + dyz)/2 − dz² is +0.09, with z along the axis of Vzz. These counts move charge from anions to cations, so they compare only between sites with like neighbours, and to about 0.03 electron. A positive imbalance makes Vzz more positive, but uneven p orbitals, which aren't counted, often outweigh it.", "At Zr and Ni, a coarser mesh of k-points may change the gradient by up to a quarter, or by 0.04 × 10²¹ V/m² where it is small."]}, "run_times": {"this_property": ["Our DFT code, r²SCAN single point with electric field gradients, 2 runs (4 atoms, spin-polarised): 36 s (7,260 k-points) and 97 s (18,900 k-points) on 16 vCPUs (Intel Xeon).", "Our DFT code, r²SCAN single point (4 atoms, 3,888 k-points, spin-polarised): 2.0 min on 4 vCPUs (Intel Xeon).", "Together these used 44 vCPU-minutes."]}}